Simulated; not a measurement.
{"material": "amorphous Ta₀.₉La₀.₁O₁.₄₆N₀.₆₃ on GaN", "family": "amorphous insulators on GaN and silicon carbide", "design": {"channel": "GaN", "host": "Ta", "guest": "La", "share": 0.1, "nitrogen": 0.3}, "what": "one periodic stack of amorphous Ta₀.₉La₀.₁O₁.₄₆N₀.₆₃ and GaN(0001), with two interfaces", "formula": "Ga120La3Ta31H18N144O55", "method": "Quenched from the melt with the learned potential PET-MAD, and partly relaxed in r²SCAN with the channel's inner planes held. The barriers use this stack's line-up, HSE06 edges for the channel, and dielectric-dependent PBE0 edges for the vibrating glass. The channel is two mirrored halves, whose backs are capped with hydrogen and face each other across a gap.", "check_against_measurements": {"summary": "Barriers for holes were compared with 18 photoemission values from three groups, mostly of simple oxides on GaN. A change of insulator within one group's values was 0.63 eV off, against 1.03 eV for predicting no change, but among the metal oxides alone it was hardly better than predicting no change. Barriers for electrons failed the same check (1.6 eV off, no better than no change), and oxynitrides, the interface's own dipole and the other properties are unchecked.", "properties": {"barrier for holes": {"bar": "missed, with an error in a change of 0.63 eV, where 0.5 was allowed and predicting no change gives 1.03", "least_change_taken_as_resolved": "0.65 eV"}}, "failed": {"barrier for electrons": "an error in a change of 1.63 eV, against a bar of 0.50 and 1.60 for predicting no change"}}, "known_limit": "Against 12 measured cases on GaN and SiC, ten of this method's conduction edges were within about 0.8 eV, as often high as low. MgO's was about 3 eV too low, and that of an oxide of Al and Ti 1.5 eV too high. So a change in the barrier for electrons between insulators was no better than predicting none.", "caveats": ["By our own rule, a cell is partly crystallised if its cations' strongest Bragg peak is over half a perfect crystal's. Glassy ones have 0.15 to 0.4 of it, and some lie between.", "The hybrid's gaps of these glasses can miss those of real films by about 2 eV either way. Silica's is 9.9 eV against a measured 8.9 (Afanas'ev and Stesmans, 2000), and MgO's barriers on GaN are 2.3 eV for holes and 0.1 for electrons, against a measured 1.2 and 2.8 (Supardan and colleagues, 2019)."], "against_photoemission": "This very pair wasn't compared. In the check's Ta₂O₅ on GaN, the insulator's conduction edge over the channel's valence edge is 0.78 eV above one group's measured value, and the barrier for holes is 0.44 eV above one group's measured value. Nitrogen moves the valence edge, and this design may miss by another amount.", "quench_ps": 13.8, "partly_crystallised": false, "strongest_bragg_peak_of_the_cations": 0.26, "barriers_ev": {"electrons": 0.703, "holes": 0.117}, "r2scan_gap_at_one_k_point_ev": 1.79, "largest_force_left_ev_angstrom": 0.038, "structure_from_learned_potential": {"lattice_angstrom": [[9.567, 5.524, 0.0], [-9.567, 5.524, 0.0], [0.0, 0.0, 46.219]], "sites_fractional": [["Ga", 0.0005, 0.5016, 0.6078], ["Ga", 0.1639, 0.8351, 0.607], ["Ga", 0.9978, 0.9978, 0.6063], ["Ga", 0.1588, 0.3288, 0.6084], ["Ga", 0.327, 0.6645, 0.6067], ["Ga", 0.3312, 0.1695, 0.6077], ["Ga", 0.4989, 0.4973, 0.6033], ["Ga", 0.664, 0.8309, 0.6073], ["Ga", 0.4975, 0.0002, 0.6058], ["Ga", 0.6637, 0.3315, 0.6069], ["Ga", 0.8316, 0.667, 0.6053], ["Ga", 0.8289, 0.1644, 0.605], ["N", 0.1642, 0.6673, 0.593], ["N", 0.332, 0.0033, 0.5931], ["N", 0.1642, 0.1664, 0.5934], ["N", 0.3272, 0.4964, 0.5941], ["N", 0.497, 0.8311, 0.5934], ["N", 0.4987, 0.3312, 0.5919], ["N", 0.6638, 0.6667, 0.592], ["N", 0.829, 0.9964, 0.5931], ["N", 0.6647, 0.1659, 0.5924], ["N", 0.8321, 0.4984, 0.5941], ["N", 0.9955, 0.8328, 0.5921], ["N", 0.9975, 0.3332, 0.5934], ["Ga", 0.1663, 0.667, 0.5509], ["Ga", 0.3329, 0.0006, 0.551], ["Ga", 0.1669, 0.1669, 0.5511], ["Ga", 0.3317, 0.4994, 0.551], ["Ga", 0.4999, 0.833, 0.5509], ["Ga", 0.4997, 0.3321, 0.5502], ["Ga", 0.6668, 0.6675, 0.5502], ["Ga", 0.8328, 0.999, 0.5507], ["Ga", 0.6663, 0.1666, 0.5504], ["Ga", 0.8334, 0.4995, 0.5512], ["Ga", 0.9998, 0.8336, 0.5504], ["Ga", 0.0004, 0.3338, 0.551], ["N", 0.0, 0.5, 0.537], ["N", 0.1667, 0.8333, 0.537], ["N", 0.0, 0.0, 0.537], ["N", 0.1667, 0.3333, 0.537], ["N", 0.3333, 0.6667, 0.537], ["N", 0.3333, 0.1667, 0.537], ["N", 0.5, 0.5, 0.537], ["N", 0.6667, 0.8333, 0.537], ["N", 0.5, 0.0, 0.537], ["N", 0.6667, 0.3333, 0.537], ["N", 0.8333, 0.6667, 0.537], ["N", 0.8333, 0.1667, 0.537], ["Ga", 0.0, 0.5, 0.4947], ["Ga", 0.1667, 0.8333, 0.4947], ["Ga", 0.0, 0.0, 0.4947], ["Ga", 0.1667, 0.3333, 0.4947], ["Ga", 0.3333, 0.6667, 0.4947], ["Ga", 0.3333, 0.1667, 0.4947], ["Ga", 0.5, 0.5, 0.4947], ["Ga", 0.6667, 0.8333, 0.4947], ["Ga", 0.5, 0.0, 0.4947], ["Ga", 0.6667, 0.3333, 0.4947], ["Ga", 0.8333, 0.6667, 0.4947], ["Ga", 0.8333, 0.1667, 0.4947], ["N", 0.1667, 0.6667, 0.4808], ["N", 0.3333, 1.0, 0.4808], ["N", 0.1667, 0.1667, 0.4808], ["N", 0.3333, 0.5, 0.4808], ["N", 0.5, 0.8333, 0.4808], ["N", 0.5, 0.3333, 0.4808], ["N", 0.6667, 0.6667, 0.4808], ["N", 0.8333, 1.0, 0.4808], ["N", 0.6667, 0.1667, 0.4808], ["N", 0.8333, 0.5, 0.4808], ["N", 0.0, 0.8333, 0.4808], ["N", 1.0, 0.3333, 0.4808], ["Ga", 0.1667, 0.6667, 0.4385], ["Ga", 0.3333, 1.0, 0.4385], ["Ga", 0.1667, 0.1667, 0.4385], ["Ga", 0.3333, 0.5, 0.4385], ["Ga", 0.5, 0.8333, 0.4385], ["Ga", 0.5, 0.3333, 0.4385], ["Ga", 0.6667, 0.6667, 0.4385], ["Ga", 0.8333, 1.0, 0.4385], ["Ga", 0.6667, 0.1667, 0.4385], ["Ga", 0.8333, 0.5, 0.4385], ["Ga", 0.0, 0.8333, 0.4385], ["Ga", 1.0, 0.3333, 0.4385], ["N", 0.0, 0.5, 0.4246], ["N", 0.1667, 0.8333, 0.4246], ["N", 0.0, 0.0, 0.4246], ["N", 0.1667, 0.3333, 0.4246], ["N", 0.3333, 0.6667, 0.4246], ["N", 0.3333, 0.1667, 0.4246], ["N", 0.5, 0.5, 0.4246], ["N", 0.6667, 0.8333, 0.4246], ["N", 0.5, 0.0, 0.4246], ["N", 0.6667, 0.3333, 0.4246], ["N", 0.8333, 0.6667, 0.4246], ["N", 0.8333, 0.1667, 0.4246], ["Ga", 0.0, 0.5, 0.3823], ["Ga", 0.1667, 0.8333, 0.3823], ["Ga", 0.0, 0.0, 0.3823], ["Ga", 0.1667, 0.3333, 0.3823], ["Ga", 0.3333, 0.6667, 0.3823], ["Ga", 0.3333, 0.1667, 0.3823], ["Ga", 0.5, 0.5, 0.3823], ["Ga", 0.6667, 0.8333, 0.3823], ["Ga", 0.5, 0.0, 0.3823], ["Ga", 0.6667, 0.3333, 0.3823], ["Ga", 0.8333, 0.6667, 0.3823], ["Ga", 0.8333, 0.1667, 0.3823], ["N", 0.1667, 0.6667, 0.3684], ["N", 0.3333, 1.0, 0.3684], ["N", 0.1667, 0.1667, 0.3684], ["N", 0.3333, 0.5, 0.3684], ["N", 0.5, 0.8333, 0.3684], ["N", 0.5, 0.3333, 0.3684], ["N", 0.6667, 0.6667, 0.3684], ["N", 0.8333, 1.0, 0.3684], ["N", 0.6667, 0.1667, 0.3684], ["N", 0.8333, 0.5, 0.3684], ["N", 0.0, 0.8333, 0.3684], ["N", 1.0, 0.3333, 0.3684], ["H", 0.3333, 1.0, 0.3464], ["H", 0.1667, 0.1667, 0.3464], ["H", 0.3333, 0.5, 0.3464], ["H", 0.5, 0.8333, 0.3464], ["H", 0.6667, 0.6667, 0.3464], ["H", 0.6667, 0.1667, 0.3464], ["H", 0.8333, 0.5, 0.3464], ["H", 0.0, 0.8333, 0.3464], ["H", 1.0, 0.3333, 0.3464], ["Ga", 0.9985, 0.4971, 0.0009], ["Ga", 0.1685, 0.835, 0.0019], ["Ga", 0.9985, 0.0007, 0.9999], ["Ga", 0.1647, 0.3316, 0.0003], ["Ga", 0.333, 0.6669, 0.0017], ["Ga", 0.3309, 0.1637, 0.0005], ["Ga", 0.4967, 0.4984, 0.9984], ["Ga", 0.6642, 0.833, 0.9994], ["Ga", 0.4987, 0.9973, 0.9988], ["Ga", 0.6634, 0.3283, 0.0009], ["Ga", 0.8304, 0.6646, 0.0019], ["Ga", 0.8302, 0.1646, 0.9997], ["N", 0.1647, 0.6657, 0.0145], ["N", 0.3343, 0.9993, 0.0143], ["N", 0.1652, 0.1652, 0.0144], ["N", 0.3317, 0.4983, 0.0138], ["N", 0.5, 0.8336, 0.0149], ["N", 0.4974, 0.3325, 0.0132], ["N", 0.6635, 0.6651, 0.0131], ["N", 0.8319, 0.9993, 0.0137], ["N", 0.6645, 0.162, 0.0143], ["N", 0.8304, 0.4968, 0.0142], ["N", 0.9994, 0.8341, 0.0138], ["N", 0.9965, 0.3305, 0.0142], ["Ga", 0.1666, 0.6665, 0.0566], ["Ga", 0.3344, 0.0003, 0.0564], ["Ga", 0.1664, 0.1664, 0.0562], ["Ga", 0.3334, 0.4996, 0.056], ["Ga", 0.5007, 0.8343, 0.0563], ["Ga", 0.4996, 0.3335, 0.0558], ["Ga", 0.6656, 0.6666, 0.0558], ["Ga", 0.8331, 0.0001, 0.0559], ["Ga", 0.6664, 0.1654, 0.0562], ["Ga", 0.833, 0.4992, 0.0564], ["Ga", 0.0002, 0.8342, 0.0563], ["Ga", 0.9994, 0.3326, 0.0562], ["N", 0.0, 0.5, 0.07], ["N", 0.1667, 0.8333, 0.07], ["N", 0.0, 0.0, 0.07], ["N", 0.1667, 0.3333, 0.07], ["N", 0.3333, 0.6667, 0.07], ["N", 0.3333, 0.1667, 0.07], ["N", 0.5, 0.5, 0.07], ["N", 0.6667, 0.8333, 0.07], ["N", 0.5, 0.0, 0.07], ["N", 0.6667, 0.3333, 0.07], ["N", 0.8333, 0.6667, 0.07], ["N", 0.8333, 0.1667, 0.07], ["Ga", 0.0, 0.5, 0.1124], ["Ga", 0.1667, 0.8333, 0.1124], ["Ga", 0.0, 0.0, 0.1124], ["Ga", 0.1667, 0.3333, 0.1124], ["Ga", 0.3333, 0.6667, 0.1124], ["Ga", 0.3333, 0.1667, 0.1124], ["Ga", 0.5, 0.5, 0.1124], ["Ga", 0.6667, 0.8333, 0.1124], ["Ga", 0.5, 0.0, 0.1124], ["Ga", 0.6667, 0.3333, 0.1124], ["Ga", 0.8333, 0.6667, 0.1124], ["Ga", 0.8333, 0.1667, 0.1124], ["N", 0.1667, 0.6667, 0.1262], ["N", 0.3333, 1.0, 0.1262], ["N", 0.1667, 0.1667, 0.1262], ["N", 0.3333, 0.5, 0.1262], ["N", 0.5, 0.8333, 0.1262], ["N", 0.5, 0.3333, 0.1262], ["N", 0.6667, 0.6667, 0.1262], ["N", 0.8333, 1.0, 0.1262], ["N", 0.6667, 0.1667, 0.1262], ["N", 0.8333, 0.5, 0.1262], ["N", 0.0, 0.8333, 0.1262], ["N", 1.0, 0.3333, 0.1262], ["Ga", 0.1667, 0.6667, 0.1686], ["Ga", 0.3333, 1.0, 0.1686], ["Ga", 0.1667, 0.1667, 0.1686], ["Ga", 0.3333, 0.5, 0.1686], ["Ga", 0.5, 0.8333, 0.1686], ["Ga", 0.5, 0.3333, 0.1686], ["Ga", 0.6667, 0.6667, 0.1686], ["Ga", 0.8333, 1.0, 0.1686], ["Ga", 0.6667, 0.1667, 0.1686], ["Ga", 0.8333, 0.5, 0.1686], ["Ga", 0.0, 0.8333, 0.1686], ["Ga", 1.0, 0.3333, 0.1686], ["N", 0.0, 0.5, 0.1824], ["N", 0.1667, 0.8333, 0.1824], ["N", 0.0, 0.0, 0.1824], ["N", 0.1667, 0.3333, 0.1824], ["N", 0.3333, 0.6667, 0.1824], ["N", 0.3333, 0.1667, 0.1824], ["N", 0.5, 0.5, 0.1824], ["N", 0.6667, 0.8333, 0.1824], ["N", 0.5, 0.0, 0.1824], ["N", 0.6667, 0.3333, 0.1824], ["N", 0.8333, 0.6667, 0.1824], ["N", 0.8333, 0.1667, 0.1824], ["Ga", 0.0, 0.5, 0.2248], ["Ga", 0.1667, 0.8333, 0.2248], ["Ga", 0.0, 0.0, 0.2248], ["Ga", 0.1667, 0.3333, 0.2248], ["Ga", 0.3333, 0.6667, 0.2248], ["Ga", 0.3333, 0.1667, 0.2248], ["Ga", 0.5, 0.5, 0.2248], ["Ga", 0.6667, 0.8333, 0.2248], ["Ga", 0.5, 0.0, 0.2248], ["Ga", 0.6667, 0.3333, 0.2248], ["Ga", 0.8333, 0.6667, 0.2248], ["Ga", 0.8333, 0.1667, 0.2248], ["N", 0.1667, 0.6667, 0.2386], ["N", 0.3333, 1.0, 0.2386], ["N", 0.1667, 0.1667, 0.2386], ["N", 0.3333, 0.5, 0.2386], ["N", 0.5, 0.8333, 0.2386], ["N", 0.5, 0.3333, 0.2386], ["N", 0.6667, 0.6667, 0.2386], ["N", 0.8333, 1.0, 0.2386], ["N", 0.6667, 0.1667, 0.2386], ["N", 0.8333, 0.5, 0.2386], ["N", 0.0, 0.8333, 0.2386], ["N", 1.0, 0.3333, 0.2386], ["H", 0.3333, 1.0, 0.2607], ["H", 0.1667, 0.1667, 0.2607], ["H", 0.3333, 0.5, 0.2607], ["H", 0.5, 0.8333, 0.2607], ["H", 0.6667, 0.6667, 0.2607], ["H", 0.6667, 0.1667, 0.2607], ["H", 0.8333, 0.5, 0.2607], ["H", 0.0, 0.8333, 0.2607], ["H", 1.0, 0.3333, 0.2607], ["Ta", 0.7861, 0.4647, 0.8879], ["O", 0.8007, 0.6662, 0.6447], ["O", 0.7259, 0.2724, 0.8151], ["O", 0.3296, 0.6782, 0.6476], ["O", 0.6061, 0.0014, 0.849], ["Ta", 0.3759, 0.0812, 0.73], ["Ta", 0.4952, 0.8198, 0.9375], ["O", 0.654, 0.2904, 0.9622], ["O", 0.9187, 0.4794, 0.8592], ["O", 0.525, 0.521, 0.7428], ["N", 0.8316, 0.878, 0.9006], ["O", 0.3115, 0.7449, 0.8329], ["Ta", 0.9201, 0.835, 0.8674], ["O", 0.4775, 0.6626, 0.914], ["O", 0.3132, 0.02, 0.6903], ["O", 0.4746, 0.5869, 0.8132], ["Ta", 0.2281, 0.0877, 0.8352], ["N", 0.5609, 0.2042, 0.7063], ["O", 0.523, 0.8989, 0.7886], ["O", 0.1175, 0.9067, 0.8544], ["O", 0.3174, 0.3167, 0.9154], ["O", 0.879, 0.4285, 0.7023], ["O", 0.4534, 0.5511, 0.6898], ["O", 0.3822, 0.2767, 0.8329], ["N", 0.3952, 0.0576, 0.8255], ["Ta", 0.4838, 0.8302, 0.6644], ["O", 0.0063, 0.3093, 0.7964], ["O", 0.4747, 0.4869, 0.873], ["O", 0.361, 0.6961, 0.9627], ["N", 0.3726, 0.6552, 0.7503], ["O", 0.8248, 0.6503, 0.7666], ["Ta", 0.0035, 0.6634, 0.9447], ["Ta", 0.5578, 0.2753, 0.8296], ["Ta", 0.9695, 0.152, 0.6679], ["O", 0.1557, 0.1767, 0.8609], ["Ta", 0.0768, 0.2858, 0.8741], ["O", 0.5, 0.8508, 0.7041], ["Ta", 0.3319, 0.9928, 0.9314], ["N", 0.6951, 0.8441, 0.7451], ["N", 0.8123, 0.338, 0.9124], ["La", 0.1603, 0.6328, 0.8741], ["N", 0.1494, 0.3093, 0.6517], ["La", 0.0568, 0.873, 0.6835], ["N", 0.3877, 0.2054, 0.7604], ["N", 0.867, 0.9393, 0.8447], ["La", 0.2574, 0.5198, 0.8], ["N", 0.1444, 0.3128, 0.9599], ["O", 0.8563, 0.6648, 0.962], ["Ta", 0.5071, 0.8464, 0.7478], ["Ta", 0.9279, 0.3449, 0.8267], ["Ta", 0.4846, 0.1491, 0.6665], ["N", 0.6649, 0.8545, 0.9586], ["Ta", 0.8229, 0.9832, 0.9324], ["O", 0.2426, 0.3605, 0.7582], ["Ta", 0.5889, 0.5934, 0.8441], ["O", 0.6582, 0.5008, 0.9121], ["O", 0.1503, 0.0796, 0.7991], ["N", 0.3517, 0.206, 0.6494], ["O", 0.1396, 0.8467, 0.6444], ["N", 0.4865, 0.9921, 0.9574], ["Ta", 0.2022, 0.1638, 0.7614], ["O", 0.4942, 0.4963, 0.9586], ["Ta", 0.7893, 0.4846, 0.7876], ["O", 0.9879, 0.0119, 0.9593], ["Ta", 0.4554, 0.923, 0.824], ["O", 0.8927, 0.2022, 0.7045], ["Ta", 0.6614, 0.1791, 0.933], ["O", 0.6976, 0.0821, 0.7406], ["O", 0.922, 0.9982, 0.6979], ["O", 0.987, 0.1, 0.7561], ["O", 0.6346, 0.294, 0.6459], ["N", 0.0033, 0.1682, 0.9139], ["Ta", 0.6535, 0.6518, 0.667], ["O", 0.112, 0.701, 0.6986], ["N", 0.0105, 0.5059, 0.9591], ["O", 0.3273, 0.8379, 0.9119], ["O", 0.9722, 0.6491, 0.9044], ["O", 0.1635, 0.827, 0.9599], ["N", 0.7851, 0.647, 0.8588], ["O", 0.0226, 0.505, 0.6474], ["O", 0.8902, 0.1971, 0.8583], ["O", 0.2888, 0.2958, 0.7055], ["N", 0.1266, 0.4326, 0.8451], ["Ta", 0.1626, 0.1667, 0.9356], ["O", 0.1863, 0.484, 0.7053], ["Ta", 0.7027, 0.6726, 0.7407], ["O", 0.5984, 0.7643, 0.8592], ["N", 0.4971, 0.9954, 0.6476], ["Ta", 0.3432, 0.4941, 0.7274], ["O", 0.1836, 0.0172, 0.9147], ["O", 0.2957, 0.1278, 0.9613], ["N", 0.6392, 0.8076, 0.6505], ["O", 0.9601, 0.5197, 0.8034], ["N", 0.7386, 0.3561, 0.7565], ["Ta", 0.7431, 0.2659, 0.7235], ["Ta", 0.4863, 0.495, 0.9183], ["O", 0.6252, 0.3228, 0.8667], ["Ta", 0.0172, 0.3475, 0.9365], ["N", 0.6758, 0.0049, 0.9107], ["Ta", 0.8444, 0.0358, 0.7313], ["O", 0.8264, 0.1697, 0.9576], ["O", 0.3952, 0.9397, 0.746], ["N", 0.7583, 0.6847, 0.7022], ["O", 0.1688, 0.0218, 0.7334], ["N", 0.1249, 0.4417, 0.9035], ["O", 0.5061, 0.4901, 0.644], ["Ta", 0.7306, 0.9483, 0.8694], ["O", 0.8383, 0.1571, 0.6453], ["Ta", 0.3308, 0.3524, 0.6672], ["Ta", 0.0586, 0.5279, 0.6867], ["O", 0.4898, 0.1401, 0.9128], ["O", 0.9892, 0.0154, 0.6464], ["N", 0.6384, 0.461, 0.8132]]}, "structure_after_r2scan": {"lattice_angstrom": [[9.567, 5.524, 0.0], [-9.567, 5.524, 0.0], [0.0, 0.0, 46.219]], "sites_fractional": [["Ga", 0.002, 0.5024, 0.6078], ["Ga", 0.1652, 0.8358, 0.607], ["Ga", 0.9994, 0.9988, 0.6065], ["Ga", 0.1609, 0.3298, 0.6086], ["Ga", 0.328, 0.6656, 0.6073], ["Ga", 0.3333, 0.1707, 0.608], ["Ga", 0.5016, 0.4987, 0.6036], ["Ga", 0.6657, 0.832, 0.6076], ["Ga", 0.4993, 0.0014, 0.6062], ["Ga", 0.6653, 0.3321, 0.607], ["Ga", 0.8332, 0.6676, 0.6057], ["Ga", 0.8309, 0.1652, 0.6052], ["N", 0.1658, 0.6682, 0.5929], ["N", 0.3339, 0.0044, 0.5932], ["N", 0.1661, 0.1674, 0.5934], ["N", 0.3294, 0.4978, 0.5943], ["N", 0.4983, 0.8319, 0.5936], ["N", 0.5007, 0.3324, 0.5918], ["N", 0.6658, 0.6681, 0.5921], ["N", 0.8306, 0.9972, 0.5931], ["N", 0.6666, 0.1665, 0.5925], ["N", 0.8335, 0.4993, 0.5941], ["N", 0.9968, 0.8335, 0.5922], ["N", 0.9994, 0.334, 0.5934], ["Ga", 0.1665, 0.6672, 0.551], ["Ga", 0.3333, 0.001, 0.5512], ["Ga", 0.1671, 0.167, 0.5512], ["Ga", 0.3318, 0.4995, 0.5512], ["Ga", 0.5, 0.8331, 0.5511], ["Ga", 0.4999, 0.3322, 0.5504], ["Ga", 0.6671, 0.6677, 0.5503], ["Ga", 0.8329, 0.999, 0.5509], ["Ga", 0.6665, 0.1667, 0.5506], ["Ga", 0.8335, 0.4997, 0.5513], ["Ga", 0.9998, 0.8337, 0.5506], ["Ga", 0.0006, 0.3339, 0.5511], ["N", 0.0, 0.5, 0.537], ["N", 0.1667, 0.8333, 0.537], ["N", 0.0, 0.0, 0.537], ["N", 0.1667, 0.3333, 0.537], ["N", 0.3333, 0.6667, 0.537], ["N", 0.3333, 0.1667, 0.537], ["N", 0.5, 0.5, 0.537], ["N", 0.6667, 0.8333, 0.537], ["N", 0.5, 0.0, 0.537], ["N", 0.6667, 0.3333, 0.537], ["N", 0.8333, 0.6667, 0.537], ["N", 0.8333, 0.1667, 0.537], ["Ga", 0.0, 0.5, 0.4947], ["Ga", 0.1667, 0.8333, 0.4947], ["Ga", 0.0, 0.0, 0.4947], ["Ga", 0.1667, 0.3333, 0.4947], ["Ga", 0.3333, 0.6667, 0.4947], ["Ga", 0.3333, 0.1667, 0.4947], ["Ga", 0.5, 0.5, 0.4947], ["Ga", 0.6667, 0.8333, 0.4947], ["Ga", 0.5, 0.0, 0.4947], ["Ga", 0.6667, 0.3333, 0.4947], ["Ga", 0.8333, 0.6667, 0.4947], ["Ga", 0.8333, 0.1667, 0.4947], ["N", 0.1667, 0.6667, 0.4808], ["N", 0.3333, 1.0, 0.4808], ["N", 0.1667, 0.1667, 0.4808], ["N", 0.3333, 0.5, 0.4808], ["N", 0.5, 0.8333, 0.4808], ["N", 0.5, 0.3333, 0.4808], ["N", 0.6667, 0.6667, 0.4808], ["N", 0.8333, 1.0, 0.4808], ["N", 0.6667, 0.1667, 0.4808], ["N", 0.8333, 0.5, 0.4808], ["N", 0.0, 0.8333, 0.4808], ["N", 1.0, 0.3333, 0.4808], ["Ga", 0.1667, 0.6667, 0.4385], ["Ga", 0.3333, 1.0, 0.4385], ["Ga", 0.1667, 0.1667, 0.4385], ["Ga", 0.3333, 0.5, 0.4385], ["Ga", 0.5, 0.8333, 0.4385], ["Ga", 0.5, 0.3333, 0.4385], ["Ga", 0.6667, 0.6667, 0.4385], ["Ga", 0.8333, 1.0, 0.4385], ["Ga", 0.6667, 0.1667, 0.4385], ["Ga", 0.8333, 0.5, 0.4385], ["Ga", 0.0, 0.8333, 0.4385], ["Ga", 1.0, 0.3333, 0.4385], ["N", 0.0, 0.5, 0.4246], ["N", 0.1667, 0.8333, 0.4246], ["N", 0.0, 0.0, 0.4246], ["N", 0.1667, 0.3333, 0.4246], ["N", 0.3333, 0.6667, 0.4246], ["N", 0.3333, 0.1667, 0.4246], ["N", 0.5, 0.5, 0.4246], ["N", 0.6667, 0.8333, 0.4246], ["N", 0.5, 0.0, 0.4246], ["N", 0.6667, 0.3333, 0.4246], ["N", 0.8333, 0.6667, 0.4246], ["N", 0.8333, 0.1667, 0.4246], ["Ga", 0.0, 0.5, 0.3823], ["Ga", 0.1667, 0.8333, 0.3823], ["Ga", 0.0, 0.0, 0.3823], ["Ga", 0.1667, 0.3333, 0.3823], ["Ga", 0.3333, 0.6667, 0.3823], ["Ga", 0.3333, 0.1667, 0.3823], ["Ga", 0.5, 0.5, 0.3823], ["Ga", 0.6667, 0.8333, 0.3823], ["Ga", 0.5, 0.0, 0.3823], ["Ga", 0.6667, 0.3333, 0.3823], ["Ga", 0.8333, 0.6667, 0.3823], ["Ga", 0.8333, 0.1667, 0.3823], ["N", 0.1667, 0.6667, 0.3684], ["N", 0.3333, 1.0, 0.3684], ["N", 0.1667, 0.1667, 0.3684], ["N", 0.3333, 0.5, 0.3684], ["N", 0.5, 0.8333, 0.3684], ["N", 0.5, 0.3333, 0.3684], ["N", 0.6667, 0.6667, 0.3684], ["N", 0.8333, 1.0, 0.3684], ["N", 0.6667, 0.1667, 0.3684], ["N", 0.8333, 0.5, 0.3684], ["N", 0.0, 0.8333, 0.3684], ["N", 1.0, 0.3333, 0.3684], ["H", 0.3333, 1.0, 0.3464], ["H", 0.1667, 0.1667, 0.3464], ["H", 0.3333, 0.5, 0.3464], ["H", 0.5, 0.8333, 0.3464], ["H", 0.6667, 0.6667, 0.3464], ["H", 0.6667, 0.1667, 0.3464], ["H", 0.8333, 0.5, 0.3464], ["H", 0.0, 0.8333, 0.3464], ["H", 1.0, 0.3333, 0.3464], ["Ga", 0.0017, 0.4991, 0.0009], ["Ga", 0.1714, 0.8367, 0.0017], ["Ga", 0.0017, 0.0027, 0.9999], ["Ga", 0.1683, 0.3334, 0.0002], ["Ga", 0.3367, 0.6691, 0.0015], ["Ga", 0.334, 0.1653, 0.0004], ["Ga", 0.5002, 0.5001, 0.9985], ["Ga", 0.6682, 0.8354, 0.9992], ["Ga", 0.5019, 0.9993, 0.9988], ["Ga", 0.6662, 0.3298, 0.0005], ["Ga", 0.8337, 0.6659, 0.0019], ["Ga", 0.8335, 0.1671, 0.9997], ["N", 0.1683, 0.668, 0.0144], ["N", 0.3368, 0.0008, 0.0143], ["N", 0.1684, 0.1666, 0.0143], ["N", 0.3352, 0.5006, 0.0138], ["N", 0.5035, 0.8356, 0.0148], ["N", 0.5005, 0.3339, 0.0132], ["N", 0.667, 0.6669, 0.0131], ["N", 0.8356, 0.0019, 0.0137], ["N", 0.6675, 0.164, 0.0143], ["N", 0.8331, 0.4979, 0.0142], ["N", 0.0024, 0.8359, 0.0138], ["N", 0.9999, 0.3324, 0.0142], ["Ga", 0.1671, 0.6668, 0.0565], ["Ga", 0.3346, 0.0004, 0.0563], ["Ga", 0.1668, 0.1666, 0.0561], ["Ga", 0.3338, 0.4999, 0.0559], ["Ga", 0.501, 0.8345, 0.0562], ["Ga", 0.5, 0.3337, 0.0557], ["Ga", 0.666, 0.6668, 0.0558], ["Ga", 0.8334, 0.0004, 0.0558], ["Ga", 0.6667, 0.1656, 0.056], ["Ga", 0.8331, 0.4992, 0.0563], ["Ga", 0.0006, 0.8344, 0.0562], ["Ga", 0.9997, 0.3327, 0.0562], ["N", 0.0, 0.5, 0.07], ["N", 0.1667, 0.8333, 0.07], ["N", 0.0, 0.0, 0.07], ["N", 0.1667, 0.3333, 0.07], ["N", 0.3333, 0.6667, 0.07], ["N", 0.3333, 0.1667, 0.07], ["N", 0.5, 0.5, 0.07], ["N", 0.6667, 0.8333, 0.07], ["N", 0.5, 0.0, 0.07], ["N", 0.6667, 0.3333, 0.07], ["N", 0.8333, 0.6667, 0.07], ["N", 0.8333, 0.1667, 0.07], ["Ga", 0.0, 0.5, 0.1124], ["Ga", 0.1667, 0.8333, 0.1124], ["Ga", 0.0, 0.0, 0.1124], ["Ga", 0.1667, 0.3333, 0.1124], ["Ga", 0.3333, 0.6667, 0.1124], ["Ga", 0.3333, 0.1667, 0.1124], ["Ga", 0.5, 0.5, 0.1124], ["Ga", 0.6667, 0.8333, 0.1124], ["Ga", 0.5, 0.0, 0.1124], ["Ga", 0.6667, 0.3333, 0.1124], ["Ga", 0.8333, 0.6667, 0.1124], ["Ga", 0.8333, 0.1667, 0.1124], ["N", 0.1667, 0.6667, 0.1262], ["N", 0.3333, 1.0, 0.1262], ["N", 0.1667, 0.1667, 0.1262], ["N", 0.3333, 0.5, 0.1262], ["N", 0.5, 0.8333, 0.1262], ["N", 0.5, 0.3333, 0.1262], ["N", 0.6667, 0.6667, 0.1262], ["N", 0.8333, 1.0, 0.1262], ["N", 0.6667, 0.1667, 0.1262], ["N", 0.8333, 0.5, 0.1262], ["N", 0.0, 0.8333, 0.1262], ["N", 1.0, 0.3333, 0.1262], ["Ga", 0.1667, 0.6667, 0.1686], ["Ga", 0.3333, 1.0, 0.1686], ["Ga", 0.1667, 0.1667, 0.1686], ["Ga", 0.3333, 0.5, 0.1686], ["Ga", 0.5, 0.8333, 0.1686], ["Ga", 0.5, 0.3333, 0.1686], ["Ga", 0.6667, 0.6667, 0.1686], ["Ga", 0.8333, 1.0, 0.1686], ["Ga", 0.6667, 0.1667, 0.1686], ["Ga", 0.8333, 0.5, 0.1686], ["Ga", 0.0, 0.8333, 0.1686], ["Ga", 1.0, 0.3333, 0.1686], ["N", 0.0, 0.5, 0.1824], ["N", 0.1667, 0.8333, 0.1824], ["N", 0.0, 0.0, 0.1824], ["N", 0.1667, 0.3333, 0.1824], ["N", 0.3333, 0.6667, 0.1824], ["N", 0.3333, 0.1667, 0.1824], ["N", 0.5, 0.5, 0.1824], ["N", 0.6667, 0.8333, 0.1824], ["N", 0.5, 0.0, 0.1824], ["N", 0.6667, 0.3333, 0.1824], ["N", 0.8333, 0.6667, 0.1824], ["N", 0.8333, 0.1667, 0.1824], ["Ga", 0.0, 0.5, 0.2248], ["Ga", 0.1667, 0.8333, 0.2248], ["Ga", 0.0, 0.0, 0.2248], ["Ga", 0.1667, 0.3333, 0.2248], ["Ga", 0.3333, 0.6667, 0.2248], ["Ga", 0.3333, 0.1667, 0.2248], ["Ga", 0.5, 0.5, 0.2248], ["Ga", 0.6667, 0.8333, 0.2248], ["Ga", 0.5, 0.0, 0.2248], ["Ga", 0.6667, 0.3333, 0.2248], ["Ga", 0.8333, 0.6667, 0.2248], ["Ga", 0.8333, 0.1667, 0.2248], ["N", 0.1667, 0.6667, 0.2386], ["N", 0.3333, 1.0, 0.2386], ["N", 0.1667, 0.1667, 0.2386], ["N", 0.3333, 0.5, 0.2386], ["N", 0.5, 0.8333, 0.2386], ["N", 0.5, 0.3333, 0.2386], ["N", 0.6667, 0.6667, 0.2386], ["N", 0.8333, 1.0, 0.2386], ["N", 0.6667, 0.1667, 0.2386], ["N", 0.8333, 0.5, 0.2386], ["N", 0.0, 0.8333, 0.2386], ["N", 1.0, 0.3333, 0.2386], ["H", 0.3333, 1.0, 0.2607], ["H", 0.1667, 0.1667, 0.2607], ["H", 0.3333, 0.5, 0.2607], ["H", 0.5, 0.8333, 0.2607], ["H", 0.6667, 0.6667, 0.2607], ["H", 0.6667, 0.1667, 0.2607], ["H", 0.8333, 0.5, 0.2607], ["H", 0.0, 0.8333, 0.2607], ["H", 1.0, 0.3333, 0.2607], ["Ta", 0.7969, 0.4742, 0.8874], ["O", 0.8045, 0.6693, 0.645], ["O", 0.74, 0.2826, 0.8145], ["O", 0.3315, 0.6799, 0.648], ["O", 0.6229, 0.0116, 0.8492], ["Ta", 0.3848, 0.0901, 0.7307], ["Ta", 0.5027, 0.8226, 0.9377], ["O", 0.6593, 0.2935, 0.9619], ["O", 0.9303, 0.4844, 0.8594], ["O", 0.5338, 0.5215, 0.7419], ["N", 0.8428, 0.8822, 0.9008], ["O", 0.3258, 0.754, 0.8337], ["Ta", 0.9343, 0.84, 0.8682], ["O", 0.4872, 0.6667, 0.914], ["O", 0.3201, 0.0246, 0.6908], ["O", 0.487, 0.595, 0.8134], ["Ta", 0.2404, 0.0931, 0.836], ["N", 0.5674, 0.211, 0.7063], ["O", 0.5361, 0.905, 0.7888], ["O", 0.1315, 0.9105, 0.8546], ["O", 0.3262, 0.3213, 0.9152], ["O", 0.8891, 0.4344, 0.7019], ["O", 0.4614, 0.5577, 0.6897], ["O", 0.3955, 0.2818, 0.8334], ["N", 0.4097, 0.0645, 0.8259], ["Ta", 0.4874, 0.8325, 0.6648], ["O", 0.025, 0.3235, 0.7967], ["O", 0.4875, 0.4941, 0.8729], ["O", 0.3677, 0.6981, 0.9626], ["N", 0.3862, 0.664, 0.7502], ["O", 0.8328, 0.6547, 0.7667], ["Ta", 0.0107, 0.6669, 0.9446], ["Ta", 0.5696, 0.2818, 0.8298], ["Ta", 0.9747, 0.154, 0.668], ["O", 0.169, 0.1824, 0.8616], ["Ta", 0.0918, 0.295, 0.8745], ["O", 0.5077, 0.8563, 0.7041], ["Ta", 0.3428, 0.998, 0.9314], ["N", 0.705, 0.8512, 0.7451], ["N", 0.8196, 0.3448, 0.9123], ["La", 0.1738, 0.6429, 0.8747], ["N", 0.1533, 0.312, 0.6516], ["La", 0.0648, 0.8772, 0.6838], ["N", 0.3975, 0.2142, 0.761], ["N", 0.8803, 0.9417, 0.845], ["La", 0.2697, 0.5326, 0.8003], ["N", 0.1546, 0.3184, 0.9599], ["O", 0.8642, 0.6675, 0.9622], ["Ta", 0.5205, 0.8567, 0.7481], ["Ta", 0.9416, 0.3544, 0.8269], ["Ta", 0.4881, 0.152, 0.6669], ["N", 0.6723, 0.8578, 0.9586], ["Ta", 0.8305, 0.9877, 0.9321], ["O", 0.2539, 0.3689, 0.7585], ["Ta", 0.6016, 0.5998, 0.8441], ["O", 0.6696, 0.5069, 0.9127], ["O", 0.1613, 0.0845, 0.8], ["N", 0.355, 0.2089, 0.6495], ["O", 0.1445, 0.8485, 0.6444], ["N", 0.4916, 0.994, 0.9576], ["Ta", 0.2109, 0.1705, 0.7625], ["O", 0.501, 0.499, 0.9588], ["Ta", 0.801, 0.4895, 0.7878], ["O", 0.9962, 0.0177, 0.9595], ["Ta", 0.4712, 0.9305, 0.8245], ["O", 0.9, 0.2065, 0.7039], ["Ta", 0.673, 0.1861, 0.9325], ["O", 0.7071, 0.0888, 0.7401], ["O", 0.9336, 0.0052, 0.6986], ["O", 0.9976, 0.1109, 0.7568], ["O", 0.638, 0.2954, 0.6458], ["N", 0.0116, 0.1731, 0.9139], ["Ta", 0.6584, 0.6562, 0.6674], ["O", 0.1195, 0.7046, 0.6983], ["N", 0.0175, 0.5093, 0.9594], ["O", 0.3371, 0.842, 0.9118], ["O", 0.9833, 0.658, 0.9041], ["O", 0.1701, 0.8289, 0.96], ["N", 0.7967, 0.651, 0.86], ["O", 0.027, 0.5077, 0.647], ["O", 0.9053, 0.2056, 0.8582], ["O", 0.3, 0.3, 0.7051], ["N", 0.1404, 0.441, 0.8457], ["Ta", 0.1707, 0.1698, 0.935], ["O", 0.1963, 0.489, 0.7053], ["Ta", 0.7097, 0.6767, 0.7412], ["O", 0.6106, 0.7713, 0.8593], ["N", 0.5011, 0.9978, 0.6479], ["Ta", 0.3535, 0.5018, 0.728], ["O", 0.1899, 0.0191, 0.915], ["O", 0.3043, 0.1321, 0.9611], ["N", 0.6424, 0.8109, 0.6502], ["O", 0.9727, 0.5289, 0.8037], ["N", 0.7508, 0.3619, 0.7561], ["Ta", 0.752, 0.2725, 0.7229], ["Ta", 0.497, 0.4999, 0.9185], ["O", 0.6361, 0.3305, 0.8669], ["Ta", 0.0275, 0.3522, 0.9369], ["N", 0.6865, 0.0101, 0.9109], ["Ta", 0.8545, 0.043, 0.7318], ["O", 0.8339, 0.1755, 0.9579], ["O", 0.4078, 0.9503, 0.7465], ["N", 0.764, 0.6904, 0.7025], ["O", 0.1782, 0.0299, 0.7343], ["N", 0.1334, 0.4472, 0.9039], ["O", 0.5116, 0.4941, 0.6439], ["Ta", 0.7457, 0.9547, 0.8691], ["O", 0.8427, 0.1572, 0.6452], ["Ta", 0.3361, 0.3577, 0.6672], ["Ta", 0.0686, 0.5324, 0.6862], ["O", 0.4991, 0.1423, 0.9124], ["O", 0.994, 0.0165, 0.6464], ["N", 0.6512, 0.4688, 0.8133]]}, "definitions": "The barrier for holes is the channel's valence edge less the insulator's, and that for electrons is the insulator's conduction edge less the channel's. By our own rule, the glass's valence edge passes over one filled level for every 20 anions, which in oxides usually puts it 0.2 to 0.7 eV under the highest, and with nitrogen can put it further. Its conduction edge passes over up to as many empty levels that are spread over fewer than ten atoms.", "run_times": ["r²SCAN and HSE06 on the channel's crystal (4 atoms): 11 s on 16 vCPUs (Intel Xeon).", "melt, quench and vibrations of the glass with PET-MAD, 6 runs (99 atoms): 2,237 to 3,232 s each on 4 vCPUs (AMD EPYC).", "r²SCAN relaxation of the glass in the DFT code, 6 runs (99 atoms): 227 to 2,453 s each on 16 vCPUs (AMD EPYC, Intel Xeon).", "levels of the glass in the DFT code, once with HSE06 and twice with dielectric-dependent PBE0, 6 runs (99 atoms): 303 to 425 s each on 16 vCPUs (Intel Xeon).", "melt and quench of the insulator on the channel with PET-MAD, 10 runs (281 atoms): 1,267 to 1,944 s each on 16 vCPUs (AMD EPYC).", "r²SCAN relaxation of the stack in the DFT code, 10 runs (371 atoms): 346 to 812 s each on 16 vCPUs (AMD EPYC, Intel Xeon)."]}